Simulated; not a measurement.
{"step": "CH2CHC* → CHCHC* + H*", "face": "NiSi(111)", "about": "Part of a network of reactions for the thermal atomic layer deposition of NiSi on itself. The slab was cut from the crystal at rev-vdW-DF2's lattice (a = 5.156, b = 3.364, c = 5.600 Å), and is 8.2 Å thick, with its lowest 57% of atoms held and Ni and Si outermost. In rev-vdW-DF2 it had the lowest surface energy, by only 1 to 3%, of 39 endings of 9 low-index faces that aren't polar, each in its smallest cell, at chemical potentials midway between those of the film's equilibria with its two neighbouring solids. In rev-vdW-DF2's tests of this slab with Cl, CO and an adatom, a finer k-mesh than the energies' moved an energy of adsorption by up to 0.01 eV (0.8%), a wider cell (where the site was the same) by 0.009 eV (0.7%), and more held layers by 0.03 eV (2.3%), where the percentages are of those energies' mean size.", "method": "Plane-wave PAW DFT in our DFT code. rev-vdW-DF2 made the structures and vibrations, from starts that learned potentials proposed, and r²SCAN+rVV10, optB88-vdW and RPBE are single points on those structures. optB88-vdW is close kin to rev-vdW-DF2, so their agreement shows little, and RPBE has no dispersion, so it binds large fragments too weakly. A star marks what is adsorbed. Each fragment is alone in its cell on a clean face, where a film that grows is crowded and rough. Energies are electronic, with no zero-point energy unless they say so. The slab is Ni42Si48, with its lowest 51 atoms held, in a cell of 1.16 nm² by 25 Å, with a dipole correction. Its k-mesh is 2×2 shifted for structures and 3×3 shifted for energies, which are extrapolated from a Gaussian smearing of 0.2 eV. Each energy had a search for lower electronic states. rev-vdW-DF2's also tested for a magnet, and the other methods have spin only where it found one. Wavenumbers are with the slab held still, so by the reduced mass the stretch of a bond to one of its atoms is too low, by up to about half where that atom is much the lighter. Reactants and products are each at their lowest found, and apart, from runs that aren't among those timed here. Atoms count as bonded within 1.22 times the sum of their covalent radii plus 0.1 Å, and hollows of different stacking aren't told apart.", "search": "The learned potential PET-MAD began 18 scans and 40 guesses with the bonds half made, and refined the lowest, which it also tried at 24 other places. Another learned potential climbed from 32 copies of the lowest tops. DFT tried 2 of the lowest paths, and a lower one may exist. Moves between sites and conformers are taken to be faster than the step. One calculator jumped between all these structures, which is the likely cause of any warning on its trajectory's energy.", "known_errors": ["Against 15 barriers of small molecules on Ru, Rh, Ir and NiAl, derived from measurements (three are those of functionals that match molecular beams, one of them RPBE), the mean absolute error was 0.41 eV (46% of the mean size) in rev-vdW-DF2, 0.50 (55%) in r²SCAN+rVV10, 0.35 (39%) in optB88-vdW and 0.16 (18%) in RPBE. On average rev-vdW-DF2 put the 7 from the gas 0.56 eV (77%) too low, the 5 splittings on the surface 0.29 eV (31%) too low and the 3 recombinations 0.28 eV (22%) too high. In rev-vdW-DF2, 29 differences between them of over 0.2 eV (0.87 on average) were 58% off, and 86% had the right sign. So rev-vdW-DF2 missed our pass mark (0.2 eV and 25%, with differences under 50% off and 85% right in sign). RPBE met it. Trends between faces are barely tested. No measured case had a halogen, a precursor or a large ligand, or was on Mo or a silicide.", "A random 162 steps were searched again on PET-MAD alone, about three times as hard and from another seed. In rev-vdW-DF2 its top was over 0.1 eV lower (about 14% of a typical barrier) in 24, and that much higher in 11. Only 10 of the lower ones were converged saddles that lead to the products, and those were at most 0.5 eV lower.", "As a test of the program alone, VASP made r²SCAN+rVV10 single points on the same structures for 1099 steps of smaller fragments without spin. Its barriers differed from our DFT code's by a mean 0.004 eV (0.6% of their mean size), and by at most 0.03."], "outcome": "The top is a saddle that was converged on DFT's forces, with a negative curvature along its mode. DFT relaxations from its two sides gave the structures before and after it. Those could stop at 0.05 eV/Å, so either may be a shelf and no true minimum.", "top_above_the_reactants_eV": {"rev-vdW-DF2": 1.05, "r²SCAN+rVV10": 1.09, "optB88-vdW": 1.13, "RPBE": 1.17, "range": "0.12 eV, 11% of their mean size (0.08 eV without RPBE)"}, "reaction_energy_eV": {"rev-vdW-DF2": -0.16, "r²SCAN+rVV10": -0.26, "optB88-vdW": -0.2, "RPBE": -0.19, "range": "0.10 eV, 49% of their mean size (0.10 eV without RPBE)", "signs": "agree"}, "rates": {"about": "By transition-state theory, at kT/h over the highest in free energy of the top and the two sides, with no tunnelling, diffusion or count of equivalent paths. Where two fragments meet, a constant is per site, and is to be multiplied by both coverages. The adsorbate's atoms vibrate harmonically on a rigid slab, with imaginary modes and those under 50 cm⁻¹ raised to that, which understates the entropy of what is loosely bound.", "°C": [200, 300, 400], "forward": {"rev-vdW-DF2_zero_point_change_to_the_top_eV": -0.16, "rev-vdW-DF2_prefactor_over_the_top_at_300_°C_per_s": "1.1e+13", "log10_rate_constant_per_s": {"rev-vdW-DF2": [3.5, 5.2, 6.5], "r²SCAN+rVV10": [3.1, 4.9, 6.2], "optB88-vdW": [2.7, 4.5, 5.9], "RPBE": [2.2, 4.1, 5.5], "range": [1.3, 1.1, 1.0], "range_without_RPBE": [0.8, 0.7, 0.6]}}, "backward": {"rev-vdW-DF2_zero_point_change_to_the_top_eV": -0.06, "rev-vdW-DF2_prefactor_over_the_top_at_300_°C_per_s": "4.0e+12", "log10_rate_constant_per_s": {"rev-vdW-DF2": [0.4, 2.5, 4.1], "r²SCAN+rVV10": [-1.0, 1.4, 3.1], "optB88-vdW": [-0.9, 1.5, 3.1], "RPBE": [-1.3, 1.2, 2.9], "range": [1.7, 1.3, 1.2], "range_without_RPBE": [1.4, 1.1, 1.0]}}}, "in_rev-vdW-DF2": {"apart": {"CH2CHC*": "C to 1 Ni and 2 Si; C to 1 Si (×2)", "CHCHC*": "C to 1 Ni and 2 Si; C to 1 Si", "H*": "H to 1 Si"}, "along_the_path": {"before": {"eV_against_the_top_on_the_structures_mesh": -1.04, "parting_C4–H6_Å": 1.1, "bonded": "C to 1 Ni and 2 Si; C to 1 Si (×2)"}, "top": {"eV_against_the_top_on_the_structures_mesh": 0.0, "parting_C4–H6_Å": 1.86, "bonded": "C to 1 Ni and 2 Si; C to 1 Si; C to 1 Ni and 1 Si; H to 1 Ni"}, "after": {"eV_against_the_top_on_the_structures_mesh": -0.95, "parting_C4–H6_Å": 4.13, "bonded": "C to 1 Ni and 2 Si; C to 1 Si; C to 1 Ni and 1 Si; H to 1 Si"}}, "at_the_top": {"bonds_to_the_slab_Å": {"C1–Si(s)": [1.85, 1.88], "C1–Ni(s)": [2.09], "C2–Si(s)": [2.05], "C4–Si(s)": [1.9], "C4–Ni(s)": [2.14], "H6–Ni(s)": [1.52]}, "own_bonds_Å": {"C1–C2": 1.5, "C2–H3": 1.1, "C2–C4": 1.52, "C4–H5": 1.1}, "bader_charge_e": -2.69, "bader_charges_e": {"C1": -1.52, "C2": -0.4, "H3": 0.04, "C4": -0.77, "H5": 0.05, "H6": -0.08}, "work_function_eV": {"clean": 4.92, "with_it": 4.57}, "d_band_centre_of_the_bonded_atoms_when_clean_eV": -2.1, "largest_move_of_a_slab_atom_Å": 0.43, "wavenumbers_cm-1": "790i 313 341 382 415 462 538 585 757 847 895 972 1055 1150 1242 1775 2964 2993", "structure_Å": "C1 0.00 0.00 0.26; C2 -0.14 -1.18 1.18; H3 0.14 -0.99 2.23; C4 -1.44 -1.95 1.07; H5 -1.77 -2.35 2.04; H6 -2.85 -0.75 1.29; Ni(s) 0.65 -0.70 -1.60; Si(s) -1.50 0.46 -0.72; Si(s) 1.59 0.92 -0.17; Si(s) 1.28 -2.16 0.09; Si(s) -1.72 -3.29 -0.24; Ni(s) -3.10 -1.27 -0.11"}}, "run_times": ["a search for a fragment's poses with the learned potential PET-MAD (96 atoms): 555 s on 16 vCPUs (AMD EPYC).", "a search for a step's saddles with the learned potential PET-MAD (96 atoms): 1,439 s on 16 vCPUs (AMD EPYC).", "rev-vdW-DF2 search for a saddle and its ends in our DFT code, with the learned potential PET-MAD choosing the steps (96 atoms): 986 s on 16 vCPUs (AMD EPYC).", "rev-vdW-DF2 relaxation of a slab in our DFT code (90 atoms): 40 s on 16 vCPUs (AMD EPYC).", "rev-vdW-DF2 single point on a slab in our DFT code, with a search for lower electronic states, 3 runs (90 to 96 atoms): 27 to 466 s each on 16 vCPUs (AMD EPYC).", "r²SCAN+rVV10 single point on a slab in our DFT code, with a search for lower electronic states, 2 runs (90 to 96 atoms): 126 to 228 s each on 16 vCPUs (AMD EPYC).", "optB88-vdW single point on a slab in our DFT code, with a search for lower electronic states, 2 runs (90 to 96 atoms): 44 to 48 s each on 16 vCPUs (AMD EPYC).", "RPBE single point on a slab in our DFT code, with a search for lower electronic states, 2 runs (90 to 96 atoms): 29 to 67 s each on 16 vCPUs (AMD EPYC).", "searches for saddles and their ends with a learned potential, and not DFT (96 atoms): 6 s on one shared H100.", "rev-vdW-DF2 force constants of an adsorbate by finite differences in our DFT code (96 atoms): 590 s on 16 vCPUs (AMD EPYC)."]}